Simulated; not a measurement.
{"property": "binding energies and charge levels of a defect pair", "host": "wurtzite ZnO", "formula": "ZnO", "space_group": "P6_3mc", "defect": "Al on a site of Zn next to S on a site of O", "symbol": "Al_Zn–S_O", "method": "The defects' values and the gaps are calculated by DFT, and not measured. The main ones are the hybrid HSE06's, with PBE0's and r²SCAN's beside them where those were obtained. The program is the DFT code, a plane-wave PAW code, at 420 eV, with one mean-value k-point in each supercell. In every functional the cell is held at r²SCAN's lattice, and the host's sites and the distances between them are r²SCAN's. At each charge r²SCAN relaxed many starts in the small cell (sites, bonds made or broken, spins and random moves), and the best of those in the main cell. HSE06 then relaxed the best few at the charges that might be stable, with further starts where a carrier might settle on one atom. PBE0, whose gap is wider, relaxed HSE06's lowest states again. Charged cells have Kumagai and Oba's correction (Phys. Rev. B 89, 195205), by our own code, with the static permittivity. Band edges are the perfect crystal's in the same functional, a hybrid's from a coarse mesh plus r²SCAN's change to a fine one, and they aren't shifted to the measured gap. As a check of the size, r²SCAN's lowest structures were relaxed again in the large cell. There is no spin–orbit coupling, dispersion term or vibrational energy. Each run's spin is collinear and fixed. Open shells with no net spin were tried only on dangling bonds in a covalent crystal, or where some moments had turned over by themselves. Holes on separate anions were mostly tried only with parallel spins, so their net spin is undecided.", "known_error": "Against 60 measured levels of pairs, most of them in Si and none a deep one in an oxide, this method's HSE06 missed by 0.09 eV on average and by at most 0.42, so close levels or spins may be in the wrong order, and 14 of the 60 came out metastable or at or beyond a band's edge. Against 18 measured binding energies HSE06 missed by 0.21 eV on average and by at most 0.74, nearly always binding too strongly. Other functionals' values weren't checked against measurements. Levels in wide-gap oxides and nitrides are probably less sure, since they move with the share of exact exchange. The large cell moved about 95% of r²SCAN's levels and bindings by 0.09 eV or less, though it tends to move a layered host's further. Searching 61 defects again, with three times the random moves, found a lower state in HSE06 for 5 of them, by 0.2 to 0.5 eV, and at 7 of 183 stable charges.", "definitions": "The two parts are nearest neighbours of their kinds of site, and an interstitial lies beside its partner or on an atom beside it. A binding energy is the separate parts' energy less the pair's, so it's positive where they attract. At a fixed charge the parts share it in the cheapest way that their counted states allow, which may leave a hole (h⁺) or an electron (e⁻) to the crystal. At a given Fermi level each has its own stable charge, and electrons come and go at that level. A neutral defect is the lowest of its neutral state and its charged ones with their carriers given to the crystal, at the band's edge or self-trapped. Each charge has the lowest sites, shape and spin that were found for it, so a level may join states on unlike sites. Levels are thermodynamic. Stable charges, structures and unlabelled values are HSE06's. A level at or just beyond an edge is of a localised state, and may lie inside the real gap, above all where HSE06's is too narrow. Another functional's values are for the same charges, from its own valence band, and may lie outside its own gap. They're left out where no such state was obtained in it, or its lowest isn't counted. A state isn't counted if a carrier has over 30% of its weight spread on the far half of the atoms, so shallow, hydrogen-like levels are missing, and such a donor or acceptor shows as charged across the gap. Nor is one in which the host breaks down at an extreme charge, by joining its anions with more holes than the parts bring or by further atoms leaving their sites, though most that have a milder charge's shape do count, as do most pairs with v_O at +2. Such states weren't searched in full. A state's energy is its cell's less the perfect cell's, with its electrons exchanged at the valence band's top and no reservoir for its atoms. Its nearest atoms are in Å from its middle. An atom's moment is the spin in its share of the cell, which can be a neighbour's dangling bond's. A small v is a vacancy.", "notes_with_values_in_HSE06_unless_they_name_another_method": ["Some of these results are doubtful; see the notes after them."], "band_gap_eV": {"HSE06": 2.53, "PBE0": 3.21, "r2SCAN": 1.24}, "binding_energies": {"at_fixed_charge": [{"reaction": "Al_Zn(+1) + S_O(0) → Al_Zn–S_O(+1)", "binding_eV": {"HSE06": -0.5, "PBE0": -0.5, "r2SCAN": -0.54, "r2SCAN_in_the_large_cell": -0.54}}], "by_fermi_level_in_HSE06": [{"fermi_level": "the valence band's top", "reaction": "Al_Zn(+1) + S_O(+2) + 2 e⁻ → Al_Zn–S_O(+1)", "binding_eV": {"HSE06": -0.67}}, {"fermi_level": "mid-gap", "reaction": "Al_Zn(+1) + S_O(0) → Al_Zn–S_O(+1)", "binding_eV": {"HSE06": -0.5}}, {"fermi_level": "the conduction band's bottom", "reaction": "Al_Zn(+1) + S_O(0) → Al_Zn–S_O(+1)", "binding_eV": {"HSE06": -0.5}}], "between_neutral_defects_in_HSE06": {"binding_eV": {"HSE06": -0.5}, "with_their_carriers_in_the_crystal": ["Al_Zn–S_O(+1)", "Al_Zn(+1)"]}, "further_apart_in_r2SCAN": {"charge": 1, "about": "Some pairings beyond nearest neighbours, on the nearest pair's kinds of site, each relaxed once at its spin, with no search. A negative energy means that it's bound more strongly.", "pairings": [{"sites_apart_Å": 3.23, "energy_above_the_nearest_pair_eV": {"r2SCAN": -0.4}}, {"sites_apart_Å": 3.79, "energy_above_the_nearest_pair_eV": {"r2SCAN": -0.53}}, {"sites_apart_Å": 3.79, "energy_above_the_nearest_pair_eV": {"r2SCAN": -0.49}}, {"sites_apart_Å": 4.57, "energy_above_the_nearest_pair_eV": {"r2SCAN": -0.57}}, {"sites_apart_Å": 4.57, "energy_above_the_nearest_pair_eV": {"r2SCAN": -0.56}}]}}, "stable_charges_in_HSE06": [1], "charge_transition_levels": [], "parts_alone": {"Al_Zn": {"stable_charges_in_HSE06": [1], "charge_transition_levels": []}, "S_O": {"stable_charges_in_HSE06": [2, 0], "charge_transition_levels": [{"transition": "(+2/0)", "above_valence_band_eV": {"HSE06": 0.08, "PBE0": 0.45}, "below_conduction_band_in_HSE06_eV": 2.45}], "levels_of_metastable_charges_between": [{"transition": "(+2/+1)", "above_valence_band_eV": {"HSE06": 0.19, "PBE0": 0.58}, "below_conduction_band_in_HSE06_eV": 2.34}]}}, "states": [{"method": "HSE06", "charge": 3, "stable_for_fermi_levels_eV": null, "net_spin_μB": 0, "structure": "One O lies between the sites, with 1 S at 1.72 Å, 1 Al at 1.79 Å, 3 Zn at 2.41 to 2.85 Å and 5 O at 2.84 to 3.06 Å. One Al lies 0.88 Å from a 4-fold site of Zn, with 4 O at 1.76 to 1.79 Å, 1 S at 2.62 Å and 2 Zn at 2.70 to 2.71 Å. One S lies 0.40 Å from a 4-fold site of O, with 1 O at 1.72 Å, 3 Zn at 2.29 to 2.41 Å and 1 Al at 2.62 Å. A 4-fold site of O is empty, 1.11 Å from the O, 2.13 Å from the Al and 2.82 Å from the S. Of the host's other atoms, these have drawn apart: O–Zn from 1.98 to 3.05 Å.", "energy_eV": {"HSE06": 2440.365}, "of_which_Kumagai_Oba_correction_eV": 1.618}, {"method": "HSE06", "charge": 1, "stable_for_fermi_levels_eV": [0.0, 2.53], "net_spin_μB": 0, "structure": "One Al lies 0.31 Å from a 4-fold site of Zn, with 3 O at 1.77 Å and 1 S at 2.23 Å. One S lies on a 4-fold site of O, with 1 Al at 2.23 Å and 3 Zn at 2.27 Å. Those two atoms are 2.23 Å apart.", "energy_eV": {"HSE06": 2440.001}, "of_which_Kumagai_Oba_correction_eV": 0.23, "nearest_atoms": ["Al 0.00 0.00 -1.11", "S 0.00 0.00 1.11", "O 1.50 -0.87 -1.49", "O -1.50 -0.87 -1.49", "O 0.00 1.73 -1.49", "Zn 1.83 -1.06 1.91", "Zn -1.83 -1.07 1.91", "Zn 0.00 2.12 1.92"]}], "search": {"charges_tried": [-1, 0, 1, 2, 3, 4, 5], "r2SCAN_relaxations_in_the_small_cell": 291, "r2SCAN_relaxations_in_the_main_cell": 20, "HSE06_relaxations": 10}, "host_crystal": {"lattice": "relaxed in r²SCAN", "primitive_cell_Å": ["3.2351 0.0000 0.0000", "-1.6176 2.8017 0.0000", "0.0000 0.0000 5.2112"], "atoms_Å": ["Zn 0.0000 1.8678 5.2096", "Zn 1.6176 0.9339 2.6040", "O 0.0000 1.8678 1.9767", "O 1.6176 0.9339 4.5823"], "static_permittivity_in_r2SCAN_xx_yy_zz": [8.8, 8.8, 9.7], "supercells": {"small": {"atoms": 72, "nearest_image_Å": 10}, "main": {"atoms": 140, "nearest_image_Å": 12.4, "matrix": [[2, 4, -1], [1, -3, -1], [-4, -3, -1]], "k_point": [0.23, -0.23, 0.25]}, "large": {"atoms": 280, "nearest_image_Å": 16}}}, "notes_on_the_results": {"notes_with_values_in_HSE06_unless_they_name_another_method": ["S_O(+2) has more of the host's atoms off their sites than at 0, so its further carriers may be held by the rearranged host as much as by the defect."]}, "run_times": ["search of many r²SCAN relaxations, four at a time, in the small cell, 10 runs (72 atoms): 296 to 996 s each on 16 vCPUs (AMD EPYC).", "r²SCAN relaxation, in the main cell, 26 runs: 40 to 347 s each on 8 vCPUs (AMD EPYC).", "HSE06 band edges, in the primitive cell (4 atoms): 8 s on 32 vCPUs (AMD EPYC).", "r²SCAN band edges, in the primitive cell, 2 runs (4 atoms): 5 to 10 s each on 32 vCPUs (AMD EPYC).", "HSE06 relaxation, in the main cell, 11 runs: 5 to 24 s each on one H100.", "r²SCAN relaxation, in the large cell: 57 s on 32 vCPUs (AMD EPYC).", "r²SCAN relaxation, in the large cell: 6 s on one H100.", "PBE0 relaxation, in the main cell, 2 runs: 5 to 6 s each on one H100.", "PBE0 band edges, in the primitive cell (4 atoms): 7 s on 32 vCPUs (AMD EPYC)."]}